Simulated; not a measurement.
{"formula": "RuO2", "space_group": "Pa-3", "property": "the elastic constants, and the bulk, shear and Young's moduli", "method": {"name": "small strains, starting from the crystal as relaxed in PBE+D3", "program": "our DFT code", "run_in": "PBE+D3", "as_run": ["Our DFT code strained the relaxed crystal, in PBE+D3."], "in_general": "The cell is strained slightly along each independent direction, its atoms are relaxed, and the elastic constants are read from the stresses, in the ground state's own method and magnetic order. The moduli are Hill's means for a dense polycrystal at 0 K. They say how a perfect crystal gives at first, and nothing of when it yields or breaks. Our DFT code, VASP or ABINIT gives the forces and stresses, and our own scripts fit the constants to them. Outside our DFT code they also relax the atoms, and they correct VASP's stress for its cutoff."}, "notes": ["Our DFT code strained the relaxed crystal, in PBE+D3."], "values": {"bulk_modulus_in_GPa": 291, "shear_modulus_in_GPa": 154, "Young's_modulus_in_GPa": 392}, "structure": {"cell": {"a": 4.852}, "sites": [["Ru", "4a", 0, 0, 0], ["O", "8c", 0.3509, 0.3509, 0.3509]], "relaxed_in": "PBE+D3", "starting_structure": "a calculated one from the Materials Project"}, "notes_on_the_results": {"notes": ["Elastic constants in GPa (atoms relaxed under strains of about 2%): C₁₁ = 475, C₁₂ = 200, C₄₄ = 165.", "A polycrystal, by Hill's mean: bulk modulus 291 GPa, shear modulus 154 GPa, Young's modulus 392 GPa, Poisson's ratio 0.28."]}, "run_times": {"this_calculation": ["Our DFT code, PBE+D3 relaxation in a fixed cell for the elastic constants, 2 runs (12 atoms, 14×14×14 k-mesh, 4 steps): 46 to 49 s each on 16 vCPUs (AMD EPYC)."]}}